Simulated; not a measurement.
{"formula": "RbK5As2", "space_group": "P3m1", "property": "refractive index and optical absorption", "method": {"name": "r²SCAN+rVV10 by independent particles, moved to HSE06's gap, without excitons, local fields, phonons or spin–orbit coupling", "program": "dft", "known_error": "In our tests on 54 crystals with direct gaps over 1.2 eV, it missed the refractive index measured below the gap by 3% on average, while Abbe numbers were about a quarter too high, and absorption near the edge was often only half the measured."}, "caution": "The crystal's structure or ground state is in some doubt; see the notes after the results.", "structure": {"cell": {"a": 5.772, "c": 10.313}, "sites": [["Rb", "1a", 0, 0, 0], ["K", "1a", 0, 0, 0.3353], ["K", "1b", "1/3", "2/3", 0.4963], ["K", "1b", "1/3", "2/3", 0.8331], ["K", "1c", "2/3", "1/3", 0.1723], ["K", "1c", "2/3", "1/3", 0.6585], ["As", "1a", 0, 0, 0.6612], ["As", "1b", "1/3", "2/3", 0.1691]], "relaxed_in": "r²SCAN+rVV10", "starting_structure": "a guess, made by putting other elements into another crystal's structure, and relaxing or resizing it with learned potentials"}, "values": {"refractive_index_at_long_wavelengths": 2.55, "electronic_permittivity": 6.52, "refractive_index_at_589_nm": 3.27, "refractive_index_at_589_nm_by_polarisation": {"across c": 3.2, "along c": 3.39}, "birefringence_at_long_wavelengths": 0.183, "birefringence_at_589_nm": 0.189, "abbe_number": null, "onset_of_direct_absorption_at_1_per_μm_eV": 0.87, "onset_above_band_gap_eV": 0.2, "onset_of_direct_absorption_at_10_per_μm_eV": 1.84, "direct_absorption_at_589_nm_per_μm": 22, "efficiency_of_an_ideal_solar_cell_0.5_μm_thick_by_direct_absorption_percent": 19.0}, "ground_state": {"method": "r²SCAN+rVV10", "program": "dft", "energy_above_hull_meV_per_atom": 2, "magnetic_order": "none"}, "notes_on_the_results": {"notes": ["Every transition is moved up by 0.23 eV, which makes the least direct gap 0.77 eV, as in HSE06. The band gap in HSE06 is 0.67 eV, and without phonons nothing is absorbed between the two.", "The transition across r²SCAN+rVV10's least direct gap, at Γ, is allowed: its Kane energy 2|p|²/m is 1.37 eV, as a mean over polarisations (0.00 across c and 4.1 along c). That is summed over the 3 transitions within about 0.03 eV of the lowest.", "Some polarisation reaches 1 per μm at 0.80 eV, and at 0.95 eV all of them do, a spread of 0.15 eV. By axis, it is first reached at 0.95 eV across c and 0.80 eV along c.", "Up to 8 eV, the mean ε₂, smoothed by 0.1 eV, has peaks of 7.4 at 2.2 eV, 5.0 at 3.0 eV, 6.5 at 4.2 eV and 2.3 at 7.3 eV.", "Light of 589 nm lies above the direct gap, so the index there is the real part of a complex one, which we haven't tested and which can change fast with the wavelength. The mean index doesn't rise from 656 nm to 486, where it is 2.84 and 2.08, so it has no Abbe number.", "Sunlight (AM1.5G) offers 61.1 mA/cm² above the band gap of 0.67 eV, of which a film 500 nm thick on a mirror, with no reflection at its front, absorbs 52.9 by direct transitions. With only the radiative loss of a perfect absorber with that gap, a film's efficiency would be 19.0%.", "The onsets share the error of HSE06's gap. In our tests on 27 semiconductors to which it gave under 1 eV, HSE06 missed the measured gap by 0.2 eV on average.", "The remaining notes are on the crystal's structure and ground state.", "In r²SCAN+rVV10, a gap as narrow as this crystal's is often half the real one, or less."]}, "run_times": {"this_property": ["HSE06 single point with band energies (8 atoms, 75 k-points, bands at 5 k-points): 1.8 min on 16 vCPUs (Intel Xeon).", "r²SCAN+rVV10 single point with independent-particle optics (8 atoms, 144 k-points, 93 bands, k·p interpolation between the k-points): 2.3 min on 4 vCPUs (Intel Xeon).", "r²SCAN+rVV10 single point with independent-particle optics (8 atoms, 144 k-points, 1 k-point for the optics, 15 empty bands): 46 s on 4 vCPUs (Intel Xeon).", "Together these used 41 vCPU-minutes."]}}